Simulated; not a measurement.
{"formula": "ZnPdRh2O6", "space_group": "Cmmm", "property": "relaxed structure and formation energy", "method": {"name": "r²SCAN", "program": "dft", "known_error": "On oxides and halides in our tests, it missed measured formation enthalpies by 0.07 eV per atom and volumes by 1% on average. Its competing phases and elements may have used any of our builds. Put on one zero, their energies agreed within 0.13 meV per atom in nine of ten, but about one magnetic run in fifty ended in another state."}, "notes": ["A learned potential took the relaxation's first steps, and DFT finished it. No distortion of lower symmetry was looked for, except any that an order of spins or orbitals brings, so the crystal may be unstable against one.", "The hull is built from a list of measured and predicted phases of these elements, in the same method. Most of those were relaxed by a learned potential and then loosely by DFT, which in a few left the potential's cell as it was.", "In our tests the cohesive energies of 22 transition metals missed by 0.4 eV per atom on average, and a compound carries its elements' errors in proportion.", "The states at the Fermi level are averaged over about 0.1 eV.", "A label such as O1 counts that element's sites, in the structure's order.", "The formation energy is relative to hcp Zn, fcc Pd (ferromagnetic in r²SCAN, unlike the real metal; the moments lower that metal by about 10 meV per Pd atom), fcc Rh and O₂ molecules.", "Our list of phases has no other structure of this formula, so none was compared.", "Without a U, r²SCAN can turn an insulating oxide or halide with moments into a metal.", "The calculation leaves out spin–orbit coupling, which is strong on Rh, and can change or remove the moments, and with them the order and any gap.", "r²SCAN can give a metal moments that are too large, or that the real one lacks, and can choose the wrong order."], "values": {"formation_energy_eV_per_atom": -0.946, "energy_above_hull_meV_per_atom": 72, "cohesive_energy_eV_per_atom": 4.3, "band_gap_eV": 0.0, "states_at_fermi_level_per_eV_per_atom": 0.51, "unenhanced_sommerfeld_coefficient_mJ_per_K2_per_mol_of_atoms": 1.19, "density_g_per_cm3": 7.17, "volume_Å3_per_atom": 10.97, "magnetic_order": "ferromagnetic", "kind_of_order_is_decided_in_this_method": true, "net_moment_μB_per_formula_unit": 1.67, "dimensions_of_bonding": 3, "is_polar": false, "nearest_neighbours_Å": {"Pd–O": 1.94, "Rh–O": 1.97, "Zn–O": 2.14}, "neighbours": {"Zn": "8 O (4 at 2.14 and 4 at 2.54 Å) [distorted ZnO₈ cube]", "Pd": "4 O at 1.94 Å [PdO₄ square, angles 87 to 93°]", "Rh": "6 O (4 at 1.97 and 2 at 2.05 Å) [RhO₆ octahedron, angles 77 to 103°]", "O1": "2 Rh at 2.05 Å and 2 Zn at 2.14 Å", "O2": "1 Pd at 1.94 Å, 2 Rh at 1.97 Å and 1 Zn at 2.54 Å"}, "shortest_distances_of_other_pairs_Å": {"Zn–Zn": 3.09, "Pd–Pd": 3.09, "Rh–Rh": 3.09, "Zn–Rh": 3.43, "Pd–Rh": 3.43, "Zn–Pd": 3.57}, "lowest_mixture_of_other_formulas": [{"formula": "RhO2", "space_group": "P4_2/mnm", "share_of_atoms": 0.6, "formation_energy_eV_per_atom": -0.956, "structure_is_from": "the Materials Project"}, {"formula": "PdO", "space_group": "P4_2/mmc", "share_of_atoms": 0.2, "formation_energy_eV_per_atom": -0.586, "structure_is_from": "the Materials Project"}, {"formula": "ZnO", "space_group": "P6_3mc", "share_of_atoms": 0.2, "formation_energy_eV_per_atom": -1.636, "structure_is_from": "the Materials Project"}], "energy_above_that_mixture_meV_per_atom": 72}, "structure": {"cell": {"a": 7.139, "b": 9.954, "c": 3.087}, "sites": [["Zn", "2a", 0, 0, 0], ["Pd", "2b", 0.5, 0, 0], ["Rh", "4f", 0.25, 0.25, 0.5], ["O", "4j", 0, 0.1491, 0.5], ["O", "8p", 0.1972, 0.3666, 0]], "relaxed_in": "r²SCAN", "before_relaxation": {"source": "a calculated one from the Open Quantum Materials Database", "space_group": "Cmmm", "cell": {"a": 7.158, "b": 9.999, "c": 3.111}, "sites": [["Zn", "2a", 0, 0, 0], ["Pd", "2b", 0.5, 0, 0], ["Rh", "4f", 0.25, 0.25, 0.5], ["O", "4j", 0, 0.1521, 0.5], ["O", "8p", 0.2044, 0.37, 0]]}}, "notes_on_the_results": {"notes": ["Through its 8 O, Zn shares edges with 2 Zn, 2 Pd and 8 Rh. Through its 4 O, Pd shares edges with 2 Zn, and corners with 8 Rh. Through its 6 O, Rh shares edges with 4 Zn and 2 Rh, and corners with 4 Pd and 2 Rh (Rh–O–Rh 121°)."]}, "run_times": {"relaxation_and_ground_state": ["The learned potential PET-MAD, first guess at the structure, which DFT may not use (10 atoms): 13 s on 4 vCPUs (Intel Xeon).", "r²SCAN single point, 6 runs (10 atoms): from 9 s (288 k-points, light settings) to 15 s (288 k-points, spin-polarised, light settings) on 4 vCPUs (AMD EPYC), summing to 76 s.", "r²SCAN single point, 9 runs (spin-polarised): from 10 s (10 atoms, 288 k-points, light settings) to 25 s (40 atoms, 72 k-points, light settings) on 16 vCPUs (AMD EPYC), summing to 2.3 min.", "r²SCAN relaxation (10 atoms, 360 k-points, spin-polarised, 6 steps): 16 s on 16 vCPUs (AMD EPYC).", "r²SCAN single point (20 atoms, 144 k-points, spin-polarised, light settings): 19 s on 16 vCPUs (AMD EPYC).", "r²SCAN single point, 3 runs (spin-polarised): from 14 s (10 atoms, 832 k-points) to 67 s (40 atoms, 208 k-points) on 16 vCPUs (AMD EPYC), summing to 1.9 min.", "r²SCAN relaxation, 2 runs (spin-polarised): 46 s (20 atoms, 416 k-points, 5 steps) and 2.0 min (40 atoms, 208 k-points, 6 steps) on 16 vCPUs (AMD EPYC).", "r²SCAN single point with band energies (10 atoms, 832 k-points, bands at 322 k-points, spin-polarised): 17 s on 16 vCPUs (AMD EPYC).", "Together these used 2.2 vCPU-hours."]}}